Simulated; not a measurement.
{"property": "formation energy and charge levels of a defect in a 2D semiconductor or insulator", "host": "monolayer PtS₂ (1T)", "formula": "PtS2", "defect": "Co on a site of S", "symbol": "Co_S", "series": ["Atoms on a site of S, in monolayer PtS₂, with what is put in changing", "Monolayers with Co on the site of an anion, with the host changing"], "method": "Plane-wave PAW DFT in our DFT code, on a free-standing monolayer that repeats only in its plane, with no symmetry and no vibrations. r²SCAN+rVV10 made 64 rough relaxations in a cell of 36 sites at one k-point, from different sites, remade bonds, random moves and net spins, and from the lowest neutral shapes among 120 relaxations in a learned potential. The search had no starts from the learned potential PET-MAD. In 3,051 other cases its starts gave a neutral form over 0.1 eV (4% of a typical gap) below the other first starts' in 1.0%, and such a form of another defect in 2.4%. That test covered only neutral states. r²SCAN+rVV10 relaxed the lowest few at each charge in the main cell of 75 sites at Γ, and HSE06, which has no dispersion here, relaxed the lowest few of those, and each charge's shape at the next. r²SCAN+rVV10 also tried HSE06's lowest. rev-vdW-DF2 relaxed only r²SCAN+rVV10's lowest, or failing that HSE06's. Each of these three functionals has its own lattice, which is held. Forces were brought under 0.025 eV/Å. The charges from −2 to +2 were tried. The screened hybrid is a single point on HSE06's structure. It is r²SCAN with a share of exact exchange that follows the sheet's calculated screening, from 7% at short range to 100% at long range. Spin–orbit coupling is only in the values that name it, which are single points with any moment along the normal. Each listed charge's lowest state in the main cell was tested by our DFT code's search for lower electronic states. A charged cell is corrected to a lone defect by our own form of the dielectric-slab correction (after Komsa and others, Phys. Rev. X 4, 031044), with r²SCAN+rVV10's static polarisabilities and the far atoms' potentials.", "lab_check_and_known_error": "This kind missed its lab check for levels, sites and ionisation energies, and passed it for the type of doping. The levels were measured by tunnelling in Mo and W dichalcogenides on substrates, while these sheets are free, and are themselves uncertain by 0.1 to 0.35 eV. With spin–orbit shifts added, HSE06's one-electron levels missed 21 measured depths by 0.30 eV on average (14% of the gap, against a mark of 10%), mostly by being shallower, and ordered 87% of clearly different pairs rightly. Its charge transition levels missed 12 by 0.29 eV (15%), the screened hybrid's by 0.27 (14%), and both ordered only 55% rightly. HSE06 had the measured type of doping in 24 of 26 cases, and the site, shape or spin in 10 of 14, some of them measured on thicker crystals, and two hosts' ionisation energies missed by 3% on average. Before doubtful measurements were set aside those were 25 of 29, 10 of 15 and, for three hosts, 6%. No formation energy was checked against a measurement. In r²SCAN+rVV10, and mostly in Mo and W dichalcogenides, a cell about twice as large moved formation energies and levels by 0.02 eV on average (under 1% of the mean energy or gap), though a shallow carrier's can move by 0.2. In that functional VASP repeated 49 formation energies to 0.02 eV on average (0.7% of their mean size), and 99 levels to under 0.01 eV (0.3% of the gap). In 59 cases from across this kind, a search with three times the starts found an HSE06 state that was over 0.1 eV lower (4% of a typical gap) at 10 of 195 charges, by up to 0.85 eV, though at none in a Mo or W dichalcogenide.", "definitions": "A defect counts as named while its guests stay near their sites and no other atom leaves its own by most of a bond. Other defects of the same atoms, such as swaps, weren't searched in full. Charge transition levels are thermodynamic, between the lowest shapes and spins found at each charge, and include the weakly screened energy of charging a sheet in vacuum. Of the band gaps, only the screened hybrid's and G₀W₀'s have that energy too, so a level just beyond another method's edge (a negative depth) can be inside a free sheet's gap. The screened hybrid's depths can be a few tenths of an eV too large, as its gap is mostly wider than G₀W₀'s and lacks spin–orbit coupling. A substrate or a dielectric would narrow the gap, and make donors and acceptors shallower. A carrier spreads over the cell if its mean weight on the outer half of the atoms is over 60% of that on all. A charge that is only such a carrier isn't counted, and a method that doesn't hold a charge has no value for its levels. A defect that is positive at mid-gap acts as a donor, and one that is negative as an acceptor, while a neutral one may still be a deep trap. There two charges are given where a level lies within 0.1 eV, and a neutral defect's spread carrier counts as given up. The screening length is 2π times the in-plane polarisability. One-electron levels are Kohn–Sham eigenvalues above that method's valence band, aligned by the far atoms with no charge correction. They're among the ten bands on either side of the last filled one, less those that spread over the cell. Without spin or spin–orbit coupling each holds two electrons. HSE06's solid reservoirs have r²SCAN+rVV10's cells, which are scaled to its own minimum unless they hold layers, chains or molecules. In a limit that is rich in one of the host's elements, the monolayer sets the other's, and no further compound is considered. A method in which the monolayer is unstable against its elements has no such limits. Heights count from the bent sheet, and nearest atoms are in Å from the defect's middle, with z along the normal. Moments are Hirshfeld's. A small v is a vacancy.", "notes": ["HSE06 suits metals poorly, so its formation energies that rest on metallic Pt are less sure, though the levels don't rest on that. In HSE06, r²SCAN+rVV10 and rev-vdW-DF2 that metal has a cohesion of about 4.9, 6.1 and 5.9 eV an atom.", "The functionals differ over magnetic metals, and HSE06 suits them least, so formation energies from metallic Co are less sure, though the levels don't rest on that. In HSE06, r²SCAN+rVV10 and rev-vdW-DF2 that metal has 2.0, 1.7 and 1.6 μB, and a cohesion of 3.2, 4.9 and 5.2 eV an atom.", "Co_S(0) has opposed moments in HSE06, which favours them, so it may be a broken-symmetry stand-in for the true spin state. Its largest moment is 2.3 μB there, and 1.8 in r²SCAN+rVV10.", "Co_S(-2) fits the model of its charge poorly, so its correction is less sure.", "In HSE06 the level to the charge +2 lies well inside the valence band, and isn't listed."], "host_values": {"lattice_constants_Å": {"HSE06": [3.525], "r²SCAN+rVV10": [3.524], "rev-vdW-DF2": [3.551]}, "bonds_in_HSE06_Å": {"Pt–S": [2.38]}, "band_gap_eV": {"HSE06": 2.69, "screened hybrid": 3.16, "r²SCAN+rVV10": 2.06, "rev-vdW-DF2": 1.76, "r²SCAN+rVV10 with spin–orbit coupling": 2.02, "G₀W₀ from r²SCAN, on HSE06's structure": 3.03}, "valence_band_from_the_vacuum_eV": {"HSE06": -7.02, "screened hybrid": -7.26, "r²SCAN+rVV10": -6.68, "rev-vdW-DF2": -6.56, "r²SCAN+rVV10 with spin–orbit coupling": -6.6}, "static_screening_length_in_r²SCAN+rVV10_Å": 37.1, "carriers_trapped_by_the_perfect_sheet": {"about": "In the same cells and methods, the sheet with no defect was searched for a pair of holes or of electrons that traps itself, from joined atoms and broken bonds, and in HSE06 for a single carrier, from a few distortions. A positive depth means that they are lower trapped than in the band, and a negative one that the state is metastable. No barrier to trapping was calculated, and none of this was checked against a measurement.", "states": [{"carriers": "an electron", "structure_in_HSE06": "No bond is made or broken. The largest moment is 0.37 μB, on Pt.", "transition": "(0/-1)", "below_the_conduction_band_eV": {"HSE06": -0.29, "screened hybrid": 0.0}}, {"carriers": "a hole", "structure_in_HSE06": "No bond is made or broken. The largest moment is 0.27 μB, on S.", "transition": "(+1/0)", "above_the_valence_band_eV": {"HSE06": -0.38}}]}, "formation_energy_eV_per_formula_unit": {"HSE06": -1.43, "r²SCAN+rVV10": -1.1, "rev-vdW-DF2": -0.99}}, "formation_energy_when_neutral_eV": {"from hcp Co and α-S": {"HSE06": 2.0, "r²SCAN+rVV10": 2.7, "rev-vdW-DF2": 2.83}, "on the two limits": "They are lower bounds, since a guest's own compounds with the host's elements may form first, which can raise them by several eV.", "Pt-rich, with Co from hcp Co": {"HSE06": 1.28, "r²SCAN+rVV10": 2.15, "rev-vdW-DF2": 2.33}, "S-rich, with Co from hcp Co": {"HSE06": 2.0, "r²SCAN+rVV10": 2.7, "rev-vdW-DF2": 2.83}}, "charge_with_the_Fermi_level_at_mid_gap": {"HSE06": "0", "screened hybrid": "0", "r²SCAN+rVV10": "0", "rev-vdW-DF2": "0"}, "charges_stable_within_the_gap": {"HSE06": [1, 0, -1], "screened hybrid": [1, 0, -1]}, "charge_transition_levels": [{"transition": "(+1/0)", "from_the_vacuum_eV": {"HSE06": -6.21, "screened hybrid": -6.18, "r²SCAN+rVV10": -6.13, "rev-vdW-DF2": -6.39, "r²SCAN+rVV10 with spin–orbit coupling": -6.13}, "above_the_valence_band_eV": {"HSE06": 0.8, "screened hybrid": 1.08, "r²SCAN+rVV10": 0.55, "rev-vdW-DF2": 0.18, "r²SCAN+rVV10 with spin–orbit coupling": 0.47}, "below_the_conduction_band_eV": {"HSE06": 1.89, "screened hybrid": 2.08, "r²SCAN+rVV10": 1.52, "rev-vdW-DF2": 1.58, "r²SCAN+rVV10 with spin–orbit coupling": 1.55}}, {"transition": "(0/-1)", "from_the_vacuum_eV": {"HSE06": -4.9, "screened hybrid": -4.84, "r²SCAN+rVV10": -4.73, "rev-vdW-DF2": -4.68, "r²SCAN+rVV10 with spin–orbit coupling": -4.74}, "above_the_valence_band_eV": {"HSE06": 2.12, "screened hybrid": 2.42, "r²SCAN+rVV10": 1.95, "rev-vdW-DF2": 1.88, "r²SCAN+rVV10 with spin–orbit coupling": 1.86}, "below_the_conduction_band_eV": {"HSE06": 0.57, "screened hybrid": 0.74, "r²SCAN+rVV10": 0.12, "rev-vdW-DF2": -0.12, "r²SCAN+rVV10 with spin–orbit coupling": 0.16}}, {"transition": "(-1/-2)", "from_the_vacuum_eV": {"HSE06": -4.15, "screened hybrid": -4.06, "r²SCAN+rVV10": -3.92, "rev-vdW-DF2": -3.84, "r²SCAN+rVV10 with spin–orbit coupling": -3.85}, "above_the_valence_band_eV": {"HSE06": 2.87, "screened hybrid": 3.21, "r²SCAN+rVV10": 2.76, "rev-vdW-DF2": 2.72, "r²SCAN+rVV10 with spin–orbit coupling": 2.75}, "below_the_conduction_band_eV": {"HSE06": -0.18, "screened hybrid": -0.05, "r²SCAN+rVV10": -0.7, "rev-vdW-DF2": -0.96, "r²SCAN+rVV10 with spin–orbit coupling": -0.73}, "notes_on_the_results": {"caution": ["In HSE06 and the screened hybrid the perfect sheet's own level for trapped electrons is deeper than this one or within 0.2 eV of it, so in this step the defect holds them little better, if at all."]}}], "agreement_of_the_methods": "HSE06, r²SCAN+rVV10 and rev-vdW-DF2 agree on the sign of the formation energy from the elements, and span 0.83 eV, or 29% of the largest. HSE06, screened hybrid, r²SCAN+rVV10 and rev-vdW-DF2 agree on its charge at mid-gap. From the vacuum, the 4 functionals' (+1/0) levels span 0.26 eV, or 10% of HSE06's gap. From the vacuum, the 4 functionals' (0/-1) levels span 0.22 eV, or 8% of HSE06's gap. From the vacuum, the 4 functionals' (-1/-2) levels span 0.31 eV, or 12% of HSE06's gap.", "states": [{"charge": 1, "method": "HSE06", "net_spin_μB": 2, "structure": "One Co lies 0.22 Å outwards from a site of S, with 3 Pt at 2.49 Å.", "largest_moments_μB": ["Co 2.17", "S -0.05", "S -0.05", "S -0.05"], "Bader_charges_e": ["Co +0.60"], "one_electron_levels_in_the_gap_eV": {"HSE06": ["1.86 (×2): up, empty, 51% on S, 38% on Pt, 12% on Co", "2.68: up, empty, 53% on S, 39% on Pt, 8% on Co", "1.95 (×2): down, empty, 43% on S, 35% on Pt, 22% on Co"], "r²SCAN+rVV10 with spin–orbit coupling": ["1.13 (×2): empty", "1.25: empty", "1.33: empty", "1.73: empty", "1.78: empty", "1.99: empty"]}, "charge_correction_eV": 0.85, "nearest_atoms": ["Co 0.00 0.00 1.44", "Pt -1.74 1.01 -0.03", "Pt 0.00 -2.01 -0.03", "Pt 1.74 1.01 -0.03", "S 1.75 -1.01 -1.25", "S 0.00 2.03 -1.25", "S -1.75 -1.01 -1.25", "S -1.74 3.03 1.22", "S 1.75 -3.02 1.22", "S 3.49 -0.01 1.22", "S -3.50 -0.01 1.22", "S 1.74 3.03 1.22", "S -1.75 -3.02 1.22"], "next_states_found": [{"higher_by_eV": {"HSE06": 2.54}, "net_spin_μB": 0, "structure": "One Co lies on a site of S, with 3 Pt at 2.38 Å."}]}, {"charge": 0, "method": "HSE06", "net_spin_μB": 1, "structure": "One Co lies 0.11 Å outwards from a site of S, with 3 Pt at 2.45 Å.", "largest_moments_μB": ["Co 2.26", "S -0.23", "S -0.23", "S -0.23", "Pt -0.12", "Pt -0.12", "Pt -0.12"], "Bader_charges_e": ["Co +0.69"], "one_electron_levels_in_the_gap_eV": {"HSE06": ["0.31: up, filled, 71% on S, 18% on Pt, 11% on Co", "2.06 (×2): up, empty, 52% on S, 37% on Pt, 10% on Co", "0.26 (×2): down, filled, 55% on S, 23% on Co, 22% on Pt"], "r²SCAN+rVV10 with spin–orbit coupling": ["0.04 (×2): filled", "0.13: filled", "0.35: filled", "0.41: filled", "1.48: empty", "1.67: empty"]}, "nearest_atoms": ["Co 0.00 0.00 1.33", "Pt 0.00 -2.05 -0.02", "Pt -1.77 1.02 -0.02", "Pt 1.77 1.02 -0.02", "S 0.00 2.01 -1.21", "S 1.74 -1.01 -1.21", "S -1.74 -1.01 -1.21", "S -1.76 3.05 1.22", "S 1.76 -3.05 1.22", "S 1.76 3.05 1.22", "S -1.76 -3.05 1.22", "S -3.52 0.00 1.22", "S 3.52 0.00 1.22"], "next_states_found": [{"higher_by_eV": {"HSE06": 0.31}, "net_spin_μB": 3, "structure": "One Co lies 0.13 Å outwards from a site of S, with 3 Pt at 2.44 and 2.47 (×2) Å."}]}, {"charge": -1, "method": "HSE06", "net_spin_μB": 2, "structure": "One Co lies 0.07 Å outwards from a site of S, with 3 Pt at 2.42 and 2.46 (×2) Å.", "largest_moments_μB": ["Co 2.41", "S -0.18", "S -0.16", "Pt 0.11", "Pt -0.09", "Pt -0.07"], "Bader_charges_e": ["Co +0.73"], "one_electron_levels_in_the_gap_eV": {"HSE06": ["0.01: up, filled, 64% on S, 36% on Pt", "0.07 (×2): up, filled, 72% on S, 28% on Pt", "0.37: up, filled, 72% on S, 19% on Pt, 9% on Co", "1.38: up, filled, 58% on S, 33% on Pt, 10% on Co", "2.04: up, empty, 52% on S, 38% on Pt, 10% on Co", "0.01: down, filled, 62% on S, 37% on Pt", "0.06: down, filled, 69% on S, 30% on Pt", "0.09: down, filled, 71% on S, 29% on Pt", "0.17: down, filled, 74% on S, 18% on Pt, 7% on Co", "0.45: down, filled, 56% on S, 24% on Pt, 20% on Co", "0.73: down, filled, 63% on S, 21% on Pt, 16% on Co"], "r²SCAN+rVV10 with spin–orbit coupling": ["0.05 (×2): filled", "0.07: filled", "0.15: filled", "0.20 (×2): filled", "0.28: filled", "0.38: filled", "0.62: filled", "0.70: filled", "1.35: filled", "1.64: empty"]}, "charge_correction_eV": 0.73, "nearest_atoms": ["Co 0.00 0.00 1.30", "Pt -0.06 -2.08 0.00", "Pt -1.83 0.99 0.00", "Pt 1.77 1.03 0.00", "S 1.69 -1.01 -1.17", "S -0.03 1.98 -1.17", "S -1.79 -1.03 -1.19", "S 1.72 -3.06 1.22", "S -1.79 3.02 1.22", "S 3.52 0.03 1.18", "S 1.78 3.05 1.18", "S -3.58 -0.02 1.22", "S -1.81 -3.08 1.22"]}, {"charge": -2, "method": "HSE06", "net_spin_μB": 3, "structure": "One Co lies 0.05 Å outwards from a site of S, with 3 Pt at 2.44 Å.", "largest_moments_μB": ["Co 2.54", "Pt 0.10", "Pt 0.10", "Pt 0.10"], "Bader_charges_e": ["Co +0.78"], "one_electron_levels_in_the_gap_eV": {"HSE06": ["0.16 (×3): up, filled, 67% on S, 32% on Pt", "0.43: up, filled, 74% on S, 20% on Pt, 7% on Co", "1.32 (×2): up, filled, 59% on S, 33% on Pt, 8% on Co", "0.16: down, filled, 60% on S, 40% on Pt", "0.19 (×2): down, filled, 68% on S, 31% on Pt", "0.50: down, filled, 74% on S, 19% on Pt, 7% on Co", "0.83 (×2): down, filled, 63% on S, 22% on Pt, 15% on Co"], "r²SCAN+rVV10 with spin–orbit coupling": ["0.01 (×2): filled", "0.11 (×2): filled", "0.14 (×2): filled", "0.21: filled", "0.33: filled", "0.41: filled", "0.45: filled", "0.57 (×2): filled", "0.86: filled", "0.91: filled", "1.31: filled", "1.47: filled"]}, "charge_correction_eV": 3.08, "nearest_atoms": ["Co 0.00 0.00 1.29", "Pt -1.80 1.04 0.02", "Pt 1.80 1.04 0.02", "Pt 0.00 -2.08 0.02", "S 1.73 -1.00 -1.15", "S 0.00 2.00 -1.15", "S -1.73 -1.00 -1.15", "S -1.80 3.07 1.20", "S 1.76 -3.09 1.20", "S 3.55 0.02 1.20", "S 1.79 3.07 1.20", "S -1.76 -3.09 1.20", "S -3.55 0.02 1.20"]}], "run_times": ["r²SCAN+rVV10 single point in our DFT code (36 atoms): 13 s on 4 vCPUs (AMD EPYC).", "r²SCAN+rVV10 rough relaxations of the search, up to eight in turn, in our DFT code, 17 runs (36 atoms): 66 to 1,769 s each on 4 vCPUs (AMD EPYC 9755).", "relaxations with a learned potential, and not DFT (36 atoms): 8 s on one shared H100.", "r²SCAN+rVV10 single point in our DFT code, 6 runs (75 atoms): 23 to 259 s each on 16 vCPUs (AMD EPYC, AMD EPYC 9755).", "r²SCAN+rVV10 relaxation in our DFT code, 10 runs (75 atoms): 71 to 379 s each on 16 vCPUs (AMD EPYC 9755).", "HSE06 single point in our DFT code (75 atoms): 12 s on one H200.", "HSE06 relaxation in our DFT code, 14 runs (75 atoms): 14 to 33 s each on one H100.", "HSE06 search for a lower electronic state in our DFT code, 5 runs (75 atoms): 34 to 53 s each on one H100.", "screened hybrid single point in our DFT code (75 atoms): 20 s on one H200.", "screened hybrid single point with a search for a lower electronic state in our DFT code, 5 runs (75 atoms): 83 to 104 s each on one H100.", "rev-vdW-DF2 single point in our DFT code (75 atoms): 12 s on 16 vCPUs (AMD EPYC).", "rev-vdW-DF2 relaxation with a search for a lower electronic state in our DFT code, 5 runs (75 atoms): 156 to 383 s each on 16 vCPUs (AMD EPYC 9755).", "r²SCAN+rVV10 search for a lower electronic state in our DFT code, 4 runs (75 atoms): 427 to 604 s each on 16 vCPUs (AMD EPYC 9755).", "r²SCAN+rVV10 spin–orbit single point in our DFT code (75 atoms): 12 s on one H200.", "r²SCAN+rVV10 spin–orbit single point with a search for a lower electronic state in our DFT code, 4 runs (75 atoms): 33 to 62 s each on one H100."]}